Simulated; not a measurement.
{"formula": "Ba2ErNpS6", "space_group": "P2_1/c", "property": "Bader charges", "method": {"name": "r²SCAN+rVV10, with Bader's analysis of the density", "program": "Our DFT code (and our DFT code for the ground state's spin–orbit coupling)", "known_error": "In our tests on ten compounds of lanthanides with 4f in the core, our DFT code's charge on the lanthanide was 0.03 to 0.08 e higher than VASP's, and no other element's differed by more."}, "notes": ["A Bader charge is not an oxidation state: in a salt it's usually smaller, and in an alloy it also counts how the atoms share the space.", "Our own script averages the atoms' charges, and gives any maximum of the density on a bond between two like atoms of a non-metal or metalloid to those atoms.", "The values leave out spin–orbit coupling.", "The remaining notes are on the crystal's structure and ground state.", "Er is calculated as trivalent, with its 4f electrons held in the core, so their moment and levels are left out. Its PAW file is pslibrary's, regenerated with an added f projector that was set by agreement with VASP.", "A partly filled 5f shell has several states in r²SCAN, and a calculation can end in one that is up to 0.1 eV per atom above the lowest, with another gap and another ranking of the magnetic orders.", "The ground state's moments on neptunium are the spins alone, without the orbital moments that spin–orbit coupling brings. The real moments on neptunium, and their order, may be quite different, or they may vanish.", "r²SCAN puts the filled 5f levels of neptunium too high and the empty ones too low, so the real gap may be much wider than r²SCAN's.", "r²SCAN+rVV10 can choose the wrong magnetic order, or give one to a crystal that really has none."], "values": {"mean_charges_e": {"Ba": 1.53, "Er": 1.95, "Np": 2.06, "S": -1.18}, "mean_basin_volumes_Å3": {"Ba": 27.1, "Er": 14.5, "Np": 17.7, "S": 30.3}}, "structure": {"cell": {"a": 7.113, "b": 7.366, "c": 12.469, "beta": 124.84}, "sites": [["Ba", "4e", 0.2654, 0.0593, 0.7497], ["Er", "2a", 0, 0, 0], ["Np", "2d", 0.5, 0, 0.5], ["S", "4e", 0.1738, 0.0133, 0.2534], ["S", "4e", 0.2465, 0.7007, 0.0402], ["S", "4e", 0.3436, 0.2076, 0.0419]], "relaxed_in": "r²SCAN+rVV10", "starting_structure": "a calculated one from the Alexandria database"}, "ground_state": {"method": "r²SCAN+rVV10", "program": "Our DFT code, and our DFT code for spin–orbit coupling", "energy_above_hull_meV_per_atom": 49, "magnetic_order_without_4f_moments": "antiferromagnetic"}, "notes_on_the_results": {"notes": ["The remaining notes are on the crystal's structure and ground state.", "The earlier builds can't add it with PAW files that hold 4f electrons in the core. The runs started from the ground state's moments, but not from its filling of the f orbitals, and may have ended in another. The two runs' gaps are 0.73 eV with the coupling and 0.82 eV without it, and the gap that is given adds that change to the ground state's own. The run with the coupling was started afresh, and also from the state without it. The starts ended within 0.1 meV per atom of each other, and the first is given. The spins' common axis was held where it started, and another may be lower in energy."]}, "run_times": {"this_property": ["Our DFT code, r²SCAN+rVV10 single point with Bader charges (40 atoms, 48 k-points, spin-polarised): 9.7 min on 16 vCPUs (Intel Xeon)."]}}